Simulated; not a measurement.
{"property": "formation energy and charge levels of a defect in a 2D semiconductor or insulator", "host": "monolayer SnSe (puckered)", "formula": "SnSe", "defect": "Cl on a site of Se", "symbol": "Cl_Se", "series": ["Atoms on a site of Se, in monolayer SnSe, with what is put in changing", "Monolayers with Cl on the site of an anion, with the host changing"], "method": "Plane-wave PAW DFT in our DFT code, on a free-standing monolayer that repeats only in its plane, with no symmetry and no vibrations. r²SCAN+rVV10 made 72 rough relaxations in a cell of 48 sites at one k-point, from different sites, remade bonds, random moves and net spins, and from the lowest neutral shapes among 120 relaxations in the learned potential PET-MAD and in another. r²SCAN+rVV10 relaxed the lowest few at each charge in the main cell of 100 sites at Γ, and HSE06, which has no dispersion here, relaxed the lowest few of those, and each charge's shape at the next. r²SCAN+rVV10 also tried HSE06's lowest. rev-vdW-DF2 relaxed only r²SCAN+rVV10's lowest, or failing that HSE06's. Each of these three functionals has its own lattice, which is held. Forces were brought under 0.025 eV/Å. The charges from −2 to +2 were tried. The screened hybrid is a single point on HSE06's structure. It is r²SCAN with a share of exact exchange that follows the sheet's calculated screening, from 7% at short range to 100% at long range. Spin–orbit coupling is only in the values that name it, which are single points with any moment along the normal. Each listed charge's lowest state in the main cell was tested by our DFT code's search for lower electronic states. A charged cell is corrected to a lone defect by our own form of the dielectric-slab correction (after Komsa and others, Phys. Rev. X 4, 031044), with r²SCAN+rVV10's static polarisabilities and the far atoms' potentials.", "lab_check_and_known_error": "This kind missed its lab check for levels, sites and ionisation energies, and passed it for the type of doping. The levels were measured by tunnelling in Mo and W dichalcogenides on substrates, while these sheets are free, and are themselves uncertain by 0.1 to 0.35 eV. With spin–orbit shifts added, HSE06's one-electron levels missed 21 measured depths by 0.30 eV on average (14% of the gap, against a mark of 10%), mostly by being shallower, and ordered 87% of clearly different pairs rightly. Its charge transition levels missed 12 by 0.29 eV (15%), the screened hybrid's by 0.27 (14%), and both ordered only 55% rightly. HSE06 had the measured type of doping in 24 of 26 cases, and the site, shape or spin in 10 of 14, some of them measured on thicker crystals, and two hosts' ionisation energies missed by 3% on average. Before doubtful measurements were set aside those were 25 of 29, 10 of 15 and, for three hosts, 6%. No formation energy was checked against a measurement. In r²SCAN+rVV10, and mostly in Mo and W dichalcogenides, a cell about twice as large moved formation energies and levels by 0.02 eV on average (under 1% of the mean energy or gap), though a shallow carrier's can move by 0.2. In that functional VASP repeated 49 formation energies to 0.02 eV on average (0.7% of their mean size), and 99 levels to under 0.01 eV (0.3% of the gap). In 59 cases from across this kind, a search with three times the starts found an HSE06 state that was over 0.1 eV lower (4% of a typical gap) at 10 of 195 charges, by up to 0.85 eV, though at none in a Mo or W dichalcogenide.", "definitions": "A defect counts as named while its guests stay near their sites and no other atom leaves its own by most of a bond. Other defects of the same atoms, such as swaps, weren't searched in full. Charge transition levels are thermodynamic, between the lowest shapes and spins found at each charge, and include the weakly screened energy of charging a sheet in vacuum. Of the band gaps, only the screened hybrid's and G₀W₀'s have that energy too, so a level just beyond another method's edge (a negative depth) can be inside a free sheet's gap. The screened hybrid's depths can be a few tenths of an eV too large, as its gap is mostly wider than G₀W₀'s and lacks spin–orbit coupling. A substrate or a dielectric would narrow the gap, and make donors and acceptors shallower. A carrier spreads over the cell if its mean weight on the outer half of the atoms is over 60% of that on all. A charge that is only such a carrier isn't counted, and a method that doesn't hold a charge has no value for its levels. A defect that is positive at mid-gap acts as a donor, and one that is negative as an acceptor, while a neutral one may still be a deep trap. There two charges are given where a level lies within 0.1 eV, and a neutral defect's spread carrier counts as given up. The screening length is 2π times the in-plane polarisability. One-electron levels are Kohn–Sham eigenvalues above that method's valence band, aligned by the far atoms with no charge correction. They're among the ten bands on either side of the last filled one, less those that spread over the cell. Without spin or spin–orbit coupling each holds two electrons. HSE06's solid reservoirs have r²SCAN+rVV10's cells, which are scaled to its own minimum unless they hold layers, chains or molecules. In a limit that is rich in one of the host's elements, the monolayer sets the other's, and no further compound is considered. A method in which the monolayer is unstable against its elements has no such limits. Heights count from the bent sheet, and nearest atoms are in Å from the defect's middle, with z along the normal. Moments are Hirshfeld's. A small v is a vacancy.", "notes": ["At the charge +2, r²SCAN+rVV10 didn't hold a further hole at the defect.", "In the screened hybrid the charge -2 is stable over less than 0.15 eV, which is within the method's error."], "host_values": {"lattice_constants_Å": {"HSE06": [4.196, 4.51], "r²SCAN+rVV10": [4.168, 4.492], "rev-vdW-DF2": [4.267, 4.393]}, "bonds_in_HSE06_Å": {"Sn–Se": [2.69, 2.82]}, "band_gap_eV": {"HSE06": 1.6, "screened hybrid": 2.19, "r²SCAN+rVV10": 1.39, "rev-vdW-DF2": 1.01, "r²SCAN+rVV10 with spin–orbit coupling": 1.3, "G₀W₀ from r²SCAN, on HSE06's structure": 2.22}, "valence_band_from_the_vacuum_eV": {"HSE06": -4.77, "screened hybrid": -5.08, "r²SCAN+rVV10": -4.65, "rev-vdW-DF2": -4.53, "r²SCAN+rVV10 with spin–orbit coupling": -4.64}, "static_screening_length_in_r²SCAN+rVV10_Å": 116.7, "carriers_trapped_by_the_perfect_sheet": {"about": "In the same cells and methods, the sheet with no defect was searched for a pair of holes or of electrons that traps itself, from joined atoms and broken bonds, and in HSE06 for a single carrier, from a few distortions. A positive depth means that they are lower trapped than in the band, and a negative one that the state is metastable. No barrier to trapping was calculated, and none of this was checked against a measurement.", "states": [{"carriers": "two electrons", "structure_in_HSE06": "Of the host's atoms, these have drawn together: Se–Sn from 3.37 to 2.87 Å, Se–Sn from 3.37 to 2.95 Å and Sn–Sn from 4.20 to 3.13 Å. Of the host's atoms, these have drawn apart: Se–Sn from 2.82 to 3.43 Å (×2). The sheet bends by 0.4 Å across the cell.", "transition": "(0/-2)", "below_the_conduction_band_eV": {"HSE06": -0.22, "screened hybrid": 0.1, "r²SCAN+rVV10": -0.31}}]}, "formation_energy_eV_per_formula_unit": {"HSE06": -0.79, "r²SCAN+rVV10": -0.65, "rev-vdW-DF2": -0.69}}, "formation_energy_when_neutral_eV": {"caution": "Some of these results are doubtful; see the notes after them.", "from Cl₂ gas and solid Se (P3_121)": {"HSE06": 0.43, "r²SCAN+rVV10": 0.14, "rev-vdW-DF2": -0.13}, "on the two limits": "They are lower bounds, since a guest's own compounds with the host's elements may form first, which can raise them by several eV.", "Sn-rich, with Cl from Cl₂ gas": {"HSE06": -0.36, "r²SCAN+rVV10": -0.51, "rev-vdW-DF2": -0.81}, "Se-rich, with Cl from Cl₂ gas": {"HSE06": 0.43, "r²SCAN+rVV10": 0.14, "rev-vdW-DF2": -0.13}, "notes_on_the_results": {"caution": ["A carrier spreads over the cell, so this value depends on the cell's size. In r²SCAN+rVV10 it moves by +0.22 eV from Γ to the zone's boundary."]}}, "charge_with_the_Fermi_level_at_mid_gap": {"HSE06": "+1", "screened hybrid": "+1", "r²SCAN+rVV10": "+1", "rev-vdW-DF2": "+1"}, "charges_stable_within_the_gap": {"HSE06": [1, -1], "screened hybrid": [1, -1, -2]}, "charge_transition_levels": [{"transition": "(+1/0)", "caution": "Some of these results are doubtful; see the notes after them.", "from_the_vacuum_eV": {"HSE06": -3.45, "screened hybrid": -3.39, "r²SCAN+rVV10": -3.52, "rev-vdW-DF2": -3.71, "r²SCAN+rVV10 with spin–orbit coupling": -3.56}, "above_the_valence_band_eV": {"HSE06": 1.32, "screened hybrid": 1.69, "r²SCAN+rVV10": 1.13, "rev-vdW-DF2": 0.82, "r²SCAN+rVV10 with spin–orbit coupling": 1.09}, "below_the_conduction_band_eV": {"HSE06": 0.28, "screened hybrid": 0.5, "r²SCAN+rVV10": 0.26, "rev-vdW-DF2": 0.19, "r²SCAN+rVV10 with spin–orbit coupling": 0.21}, "notes_on_the_results": {"caution": ["A carrier spreads over the cell, so this is a shallow, band-like level whose depth is mostly set by the cell's size, above all in the screened hybrid. In r²SCAN+rVV10 it moves by +0.23 eV from Γ to the zone's boundary. In HSE06 the charge 0 is never the lowest (negative U)."]}}, {"transition": "(0/-1)", "caution": "Some of these results are doubtful; see the notes after them.", "from_the_vacuum_eV": {"HSE06": -3.7, "screened hybrid": -3.84, "r²SCAN+rVV10": -3.7, "rev-vdW-DF2": -3.65, "r²SCAN+rVV10 with spin–orbit coupling": -3.71}, "above_the_valence_band_eV": {"HSE06": 1.08, "screened hybrid": 1.24, "r²SCAN+rVV10": 0.96, "rev-vdW-DF2": 0.88, "r²SCAN+rVV10 with spin–orbit coupling": 0.94}, "below_the_conduction_band_eV": {"HSE06": 0.52, "screened hybrid": 0.95, "r²SCAN+rVV10": 0.43, "rev-vdW-DF2": 0.13, "r²SCAN+rVV10 with spin–orbit coupling": 0.36}, "notes_on_the_results": {"caution": ["A carrier spreads over the cell at one of the two charges, so this value depends on the cell's size. In r²SCAN+rVV10 it moves by -0.23 eV from Γ to the zone's boundary. At the charge -1 the same atoms were 0.2 eV lower as another defect, in r²SCAN+rVV10's rough search, which isn't counted. In HSE06 the charge 0 is never the lowest (negative U)."]}}, {"transition": "(-1/-2)", "caution": "Some of these results are doubtful; see the notes after them.", "from_the_vacuum_eV": {"HSE06": -3.05, "screened hybrid": -3.07, "r²SCAN+rVV10": -3.06, "rev-vdW-DF2": -3.13, "r²SCAN+rVV10 with spin–orbit coupling": -3.08}, "above_the_valence_band_eV": {"HSE06": 1.72, "screened hybrid": 2.01, "r²SCAN+rVV10": 1.59, "rev-vdW-DF2": 1.41, "r²SCAN+rVV10 with spin–orbit coupling": 1.56}, "below_the_conduction_band_eV": {"HSE06": -0.12, "screened hybrid": 0.18, "r²SCAN+rVV10": -0.2, "rev-vdW-DF2": -0.4, "r²SCAN+rVV10 with spin–orbit coupling": -0.26}, "notes_on_the_results": {"caution": ["In HSE06 and the screened hybrid the perfect sheet's own level for trapped electrons is deeper than this one or within 0.2 eV of it, so in this step the defect holds them little better, if at all. At the charge -1 the same atoms were 0.2 eV lower as another defect, in r²SCAN+rVV10's rough search, which isn't counted."]}}, {"transition": "(+1/-1)", "caution": "Some of these results are doubtful; see the notes after them.", "from_the_vacuum_eV": {"HSE06": -3.57, "screened hybrid": -3.62, "r²SCAN+rVV10": -3.61, "rev-vdW-DF2": -3.68, "r²SCAN+rVV10 with spin–orbit coupling": -3.63}, "above_the_valence_band_eV": {"HSE06": 1.2, "screened hybrid": 1.47, "r²SCAN+rVV10": 1.04, "rev-vdW-DF2": 0.85, "r²SCAN+rVV10 with spin–orbit coupling": 1.01}, "below_the_conduction_band_eV": {"HSE06": 0.4, "screened hybrid": 0.73, "r²SCAN+rVV10": 0.34, "rev-vdW-DF2": 0.16, "r²SCAN+rVV10 with spin–orbit coupling": 0.29}, "notes_on_the_results": {"caution": ["At the charge -1 the same atoms were 0.2 eV lower as another defect, in r²SCAN+rVV10's rough search, which isn't counted."]}}], "agreement_of_the_methods": "HSE06, r²SCAN+rVV10 and rev-vdW-DF2 disagree on the sign of the formation energy from the elements, and span 0.56 eV, or 130% of the largest. HSE06, screened hybrid, r²SCAN+rVV10 and rev-vdW-DF2 agree on its charge at mid-gap. From the vacuum, the 4 functionals' (+1/0) levels span 0.32 eV, or 20% of HSE06's gap. From the vacuum, the 4 functionals' (0/-1) levels span 0.19 eV, or 12% of HSE06's gap. From the vacuum, the 4 functionals' (-1/-2) levels span 0.08 eV, or 5% of HSE06's gap. From the vacuum, the 4 functionals' (+1/-1) levels span 0.11 eV, or 7% of HSE06's gap.", "states": [{"charge": 1, "method": "HSE06", "net_spin_μB": 0, "structure": "One Cl lies 0.17 Å inwards and 0.05 Å sideways from a site of Se, with 1 Sn at 2.58 Å. From it, that site's other neighbours are 2 Sn at 3.15 Å. Of the host's atoms, these have drawn together: Se–Sn from 3.37 to 2.95 Å and Se–Sn from 3.37 to 2.96 Å.", "Bader_charges_e": ["Cl -0.72"], "one_electron_levels_in_the_gap_eV": {"HSE06": [], "r²SCAN+rVV10 with spin–orbit coupling": []}, "charge_correction_eV": 0.43, "nearest_atoms": ["Cl 0.00 0.00 1.07", "Sn 0.00 -0.44 -1.48", "Sn -2.32 2.10 1.40", "Sn 2.32 2.10 1.39", "Sn 2.12 -2.71 1.48", "Sn -2.12 -2.71 1.48", "Se 2.09 -2.25 -1.19", "Se -2.09 -2.26 -1.19", "Se -2.09 2.23 -1.26", "Se 2.09 2.23 -1.27"]}, {"charge": 0, "method": "HSE06", "net_spin_μB": 1, "structure": "One Cl lies 0.17 Å inwards from a site of Se, with 1 Sn at 2.58 Å. From it, that site's other neighbours are 2 Sn at 3.17 Å. Of the host's atoms, these have drawn together: Se–Sn from 3.37 to 2.96 Å (×2).", "Bader_charges_e": ["Cl -0.72"], "electrons_spread_over_the_cell": 1, "one_electron_levels_in_the_gap_eV": {"HSE06": [], "r²SCAN+rVV10 with spin–orbit coupling": []}, "nearest_atoms": ["Cl 0.00 0.00 1.04", "Sn 0.00 -0.39 -1.51", "Sn -2.29 2.17 1.38", "Sn 2.30 2.17 1.38", "Sn -2.10 -2.62 1.42", "Sn 2.11 -2.62 1.42", "Se 2.09 -2.20 -1.25", "Se -2.09 -2.20 -1.25", "Se 2.10 2.30 -1.27", "Se -2.10 2.30 -1.28"], "next_states_found": [{"higher_by_eV": {"HSE06": 0.11}, "net_spin_μB": 1, "structure": "One Cl lies 0.84 Å outwards and 0.69 Å sideways from a site of Se, with 2 Sn at 2.73 Å. From it, that site's other neighbours are 1 Sn at 3.37 Å. The sheet bends by 0.2 Å across the cell."}, {"higher_by_eV": {"HSE06": 0.13}, "net_spin_μB": 1, "structure": "One Cl lies 1.03 Å outwards and 0.64 Å sideways from a site of Se, with 1 Sn at 2.60 Å. From it, that site's other neighbours are 2 Sn at 3.31 and 3.60 Å. Around a taken site of Se, Sn–Sn has closed from 4.20 to 3.23 Å. The sheet bends by 0.3 Å across the cell."}]}, {"charge": -1, "method": "HSE06", "net_spin_μB": 0, "structure": "One Cl lies 1.42 Å outwards and 0.79 Å sideways from a site of Se, with 1 Sn at 2.54 Å. From it, that site's other neighbours are 2 Sn at 3.27 and 4.29 Å. Of the host's atoms, these have drawn together: Sn–Sn from 4.20 to 3.14 Å. The sheet bends by 0.4 Å across the cell.", "Bader_charges_e": ["Cl -0.72"], "one_electron_levels_in_the_gap_eV": {"HSE06": ["0.38: filled, 75% on Sn, 23% on Se"], "r²SCAN+rVV10 with spin–orbit coupling": ["0.39 (×2): filled"]}, "charge_correction_eV": 0.49, "nearest_atoms": ["Cl 0.40 0.00 2.85", "Sn -2.06 1.17 1.05", "Sn 2.00 1.86 2.19", "Sn -0.63 -0.34 -1.31", "Sn -2.41 -2.37 1.03", "Sn 1.69 -2.78 1.78", "Se 1.57 2.05 -0.51", "Se 1.56 -2.13 -0.80", "Se 3.94 -0.04 1.55", "Se -2.50 2.29 -1.44"], "next_states_found": [{"higher_by_eV": {"HSE06": 0.11}, "net_spin_μB": 0, "structure": "One Cl lies 1.27 Å outwards and 0.90 Å sideways from a site of Se, with 2 Sn at 2.81 and 2.84 Å. From it, that site's other neighbours are 3 Sn at 3.38 (×2) and 3.97 Å. Around a taken site of Se, Sn–Sn has closed from 4.20 to 3.28 Å, Sn–Sn has closed from 4.20 to 3.38 Å and Sn–Sn has closed from 4.20 to 3.39 Å. The sheet bends by 0.3 Å across the cell."}, {"higher_by_eV": {"HSE06": 0.31}, "net_spin_μB": 0, "structure": "One Sn lies 0.89 Å outwards and 0.87 Å sideways from a site of Se, with 1 Cl at 2.50 Å and 2 Sn at 3.06 and 3.20 Å. From it, that site's other neighbours are 1 Sn at 3.47 Å. One Cl lies 2.55 Å beyond the sheet's outer plane of atoms, leaning from its nearest atom, with 1 Sn at 2.50 Å. A site of Sn is empty, and around it Se–Se is 3.99 Å, against 3.95 Å in the perfect sheet. Around a taken site of Se, Sn–Sn has closed from 4.20 to 3.52 Å. Those two sites are 2.82 Å apart. Of the host's atoms, these have drawn together: Se–Sn from 3.37 to 2.85 Å. The sheet bends by 0.2 Å across the cell."}]}, {"charge": -2, "method": "HSE06", "net_spin_μB": 1, "structure": "One Sn lies 0.75 Å outwards and 0.60 Å sideways from a site of Se, with 1 Cl at 2.54 Å and 3 Sn at 3.11 and 3.23 (×2) Å. One Cl lies 2.54 Å beyond the sheet's outer plane of atoms, leaning from its nearest atom, with 1 Sn at 2.54 Å. A site of Sn is empty, and around it Se–Se is 4.02 Å, against 3.95 Å in the perfect sheet. Those two sites are 2.82 Å apart. Of the host's atoms, these have drawn together: Se–Sn from 3.37 to 2.92 Å.", "largest_moments_μB": ["Sn 0.30", "Sn 0.22", "Sn 0.09"], "Bader_charges_e": ["Sn +0.46", "Cl -0.72"], "one_electron_levels_in_the_gap_eV": {"HSE06": ["0.18: up, filled, 53% on Sn, 46% on Se", "0.49: up, filled, 65% on Sn, 34% on Se", "0.23: down, filled, 57% on Sn, 42% on Se", "1.14: down, empty, 71% on Sn, 27% on Se"], "r²SCAN+rVV10 with spin–orbit coupling": ["0.17: filled", "0.22: filled", "0.43: filled", "0.91: empty"]}, "charge_correction_eV": 1.98, "nearest_atoms": ["Sn -0.14 -0.15 2.00", "Cl -1.27 -1.33 3.95", "Sn -0.75 -0.82 -1.09", "Se 1.41 1.69 -1.13", "Sn -2.79 1.35 1.38", "Sn -2.54 -2.71 1.23", "Se 3.61 -0.64 1.31", "Sn 1.28 -2.96 1.27", "Se 3.50 4.05 1.28", "Se -0.71 4.03 1.25", "Se -2.78 1.79 -1.25", "Sn 3.37 3.54 -1.38", "Sn -0.55 3.54 -1.41", "Se 1.37 -2.66 -1.38", "Sn 3.43 -0.70 -1.34", "Se -2.81 -2.64 -1.47", "Sn 5.53 1.32 1.46"], "next_states_found": [{"higher_by_eV": {"HSE06": 0.12}, "net_spin_μB": 1, "structure": "One Sn lies 1.30 Å from the sheet's middle plane, with 1 Se at 2.89 Å and 2 Sn at 3.06 and 3.12 Å. One Cl lies 1.80 Å outwards and 1.11 Å sideways from a site of Se, with 1 Sn at 2.63 Å. From it, that site's other neighbours are 2 Sn at 3.57 and 4.49 Å. A site of Sn is empty, and around it Se–Se is 4.00 Å, against 3.95 Å in the perfect sheet. Those two sites are 2.82 Å apart. The sheet bends by 0.2 Å across the cell."}]}], "lowest_neutral_shapes_of_the_search": [{"method": "r²SCAN+rVV10, roughly, in the small cell", "above_the_lowest_eV": 0.0, "net_spin_μB": 1, "structure": "One Cl lies 0.62 Å outwards and 0.68 Å sideways from a site of Se, with 2 Sn at 2.65 and 2.89 Å. From it, that site's other neighbours are 2 Sn at 3.50 Å. Around a taken site of Se, Sn–Sn has closed from 4.23 to 3.22 Å. Of the host's atoms, these have drawn together: Se–Sn from 3.36 to 2.89 Å. The sheet bends by 0.2 Å across the cell."}, {"method": "r²SCAN+rVV10, roughly, in the small cell", "above_the_lowest_eV": 0.03, "net_spin_μB": 1, "structure": "One Cl lies 0.81 Å outwards and 0.65 Å sideways from a site of Se, with 2 Sn at 2.73 Å. From it, that site's other neighbours are 1 Sn at 3.33 Å. The sheet bends by 0.2 Å across the cell."}, {"method": "r²SCAN+rVV10, roughly, in the small cell", "above_the_lowest_eV": 0.05, "net_spin_μB": 1, "structure": "One Cl lies 0.16 Å inwards and 0.15 Å sideways from a site of Se, with 1 Sn at 2.58 Å. From it, that site's other neighbours are 2 Sn at 3.11 and 3.23 Å. Of the host's atoms, these have drawn together: Se–Sn from 3.36 to 2.91 Å."}], "run_times": ["r²SCAN+rVV10 single point in our DFT code (48 atoms): 23 s on 4 vCPUs (AMD EPYC).", "r²SCAN+rVV10 rough relaxations of the search, up to eight in turn, in our DFT code, 17 runs (48 atoms): 106 to 1,445 s each on 4 vCPUs (AMD EPYC, Intel Xeon).", "relaxations with a learned potential, and not DFT (48 atoms): 11 s on one shared H100.", "relaxations with the learned potential PET-MAD, and not DFT (48 atoms): 95 s on 16 vCPUs (AMD EPYC).", "r²SCAN+rVV10 single point in our DFT code, 6 runs (100 atoms): 43 to 125 s each on 16 vCPUs (AMD EPYC, Intel Xeon).", "r²SCAN+rVV10 relaxation in our DFT code, 11 runs (100 atoms): 109 to 953 s each on 16 vCPUs (AMD EPYC, Intel Xeon).", "HSE06 single point in our DFT code (100 atoms): 12 s on one H200.", "HSE06 relaxation in our DFT code, 8 runs (100 atoms): 12 to 21 s each on one H200.", "HSE06 relaxation in our DFT code, 2 runs (100 atoms): 546 to 738 s each on 16 vCPUs (AMD EPYC).", "HSE06 relaxation in our DFT code, 3 runs (100 atoms): 21 to 25 s each on one H100.", "HSE06 search for a lower electronic state in our DFT code, 3 runs (100 atoms): 29 to 37 s each on one H200.", "r²SCAN+rVV10 search for a lower electronic state in our DFT code, 6 runs (100 atoms): 114 to 743 s each on 16 vCPUs (AMD EPYC, Intel Xeon).", "screened hybrid single point in our DFT code (100 atoms): 36 s on one H200.", "screened hybrid single point with a search for a lower electronic state in our DFT code, 3 runs (100 atoms): 42 to 95 s each on one H200.", "rev-vdW-DF2 single point in our DFT code (100 atoms): 33 s on 16 vCPUs (AMD EPYC).", "rev-vdW-DF2 relaxation with a search for a lower electronic state in our DFT code, 4 runs (100 atoms): 76 to 450 s each on 16 vCPUs (AMD EPYC, Intel Xeon).", "r²SCAN+rVV10 spin–orbit single point in our DFT code (100 atoms): 15 s on one H200.", "r²SCAN+rVV10 spin–orbit single point with a search for a lower electronic state in our DFT code, 3 runs (100 atoms): 12 to 32 s each on one H200.", "HSE06 search for a lower electronic state in our DFT code (100 atoms): 36 s on one H100.", "screened hybrid single point with a search for a lower electronic state in our DFT code (100 atoms): 119 s on one H100.", "r²SCAN+rVV10 spin–orbit single point with a search for a lower electronic state in our DFT code (100 atoms): 38 s on one H100."]}